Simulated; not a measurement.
{"fragment": "AlH2(acac)", "formula": "AlC5H9O2", "abbreviations": {"acac": "acetylacetonate, C5H7O2"}, "face": "NiAl(110)", "about": "Part of a network of reactions for the thermal atomic layer deposition of NiAl on itself. The slab was cut from the crystal at rev-vdW-DF2's lattice (a = 2.881 Å), and is 6.2 Å thick, with its lowest 50% of atoms held and Al and Ni outermost. In rev-vdW-DF2 it had the lowest surface energy of 8 endings of 5 low-index faces that aren't polar, each in its smallest cell, at chemical potentials midway between those of the film's equilibria with its two neighbouring solids. In rev-vdW-DF2's tests of this slab with Cl, CO and an adatom, a finer k-mesh than the energies' moved an energy of adsorption by up to 0.02 eV (1.2%), a wider cell (where the site was the same) by 0.01 eV (1.1%), and more held layers by 0.04 eV (2.9%), where the percentages are of those energies' mean size.", "method": "Plane-wave PAW DFT. rev-vdW-DF2 made the structures and vibrations, from starts that learned potentials proposed, and r²SCAN+rVV10, optB88-vdW and RPBE are single points on those structures. optB88-vdW is close kin to rev-vdW-DF2, so their agreement shows little, and RPBE has no dispersion, so it binds large fragments too weakly. A star marks what is adsorbed. Each fragment is alone in its cell on a clean face, where a film that grows is crowded and rough. Energies are electronic, with no zero-point energy unless they say so. The slab is Al32Ni32, with its lowest 32 atoms held, in a cell of 0.94 nm² by 25 Å, with a dipole correction. Its k-mesh is 2×2 shifted for structures and 3×3 for energies, which are extrapolated from a Gaussian smearing of 0.2 eV. Each energy had a search for lower electronic states. rev-vdW-DF2's also tested for a magnet, and the other methods have spin only where it found one. Free molecules and solids were relaxed in rev-vdW-DF2 too, in cells and meshes of their own, and each method has one cutoff for them and the slab. Atoms count as bonded within 1.22 times the sum of their covalent radii plus 0.1 Å, and hollows of different stacking aren't told apart. Wavenumbers are with the slab held still, so by the reduced mass the stretch of a bond to one of its atoms is too low, by up to about half where that atom is much the lighter.", "search": "The learned potential PET-MAD relaxed 112 starts, which were made by docking it at random sites. It then tried 96 changes to the lowest. Another learned potential relaxed 144 more starts. DFT relaxed 5 of the proposed structures.", "known_errors": ["Against 9 binding energies of H, O and small molecules on Ru, Rh and Ir, derived from measurements, the mean absolute error was 0.33 eV (29% of the mean size) in rev-vdW-DF2, 0.49 (43%) in r²SCAN+rVV10, 0.33 (29%) in optB88-vdW and 0.29 (25%) in RPBE. In rev-vdW-DF2, all of them were too strong. RPBE's error is mostly that of NH₃ and two alkanes, which it binds too weakly or not at all. In rev-vdW-DF2, 7 differences between them of over 0.2 eV (0.61 on average) were 25% off, and 100% had the right sign. So rev-vdW-DF2 missed our pass mark (0.2 eV and 25%, with differences under 50% off and 85% right in sign). Trends between faces are barely tested. No measured case had a halogen, a precursor or a large ligand, or was on Mo or a compound.", "In all 26 whole reactions that were checked against tabulated enthalpies (of metal halides, carbonyls and RuO₄), all four methods put the way from the gaseous precursor to the film too far uphill, by a mean 1.6 to 1.9 eV a molecule (47% to 57% of the mean size). Their spread doesn't show this error, and how it's shared among the steps is unknown.", "A random 75 early fragments were searched again, about three times as hard and from another seed. In rev-vdW-DF2 that found a state over 0.1 eV lower (3% of a mean formation energy) in 6 of them, by at most 0.8 eV. The larger ones among them had had about 50 to 65 starts on PET-MAD, where later ones have 112."], "first_starts_that_became_something_else_on_PET-MAD": {"AlH(acac)* + H*": 58, "Al(acac)* + 2 H*": 4, "AlH(cyclo[C(CH3)(O)C(CH3)(O)CH])* + H*": 1}, "adsorption_energy_eV": {"reaction": "AlH2(acac)(g) → AlH2(acac)*", "rev-vdW-DF2": -1.94, "r²SCAN+rVV10": -2.39, "optB88-vdW": -1.84, "RPBE": -1.05, "range": "1.34 eV, 74% of their mean size (0.55 eV without RPBE)", "signs": "agree"}, "formation_energy_eV": {"reaction": "Al(solid) + 5 CH4(g) + 2 H2O(g) → AlH2(acac)* + 7.5 H2(g)", "rev-vdW-DF2": 2.3, "r²SCAN+rVV10": 2.53, "optB88-vdW": 2.05, "RPBE": 4.13, "range": "2.08 eV, 76% of their mean size (0.48 eV without RPBE)", "signs": "agree"}, "desorption": {"about": "Whole, by detailed balance with an ideal gas, assuming that every collision sticks with no barrier, on 15 sites a nm². It may react sooner. The adsorbate's atoms vibrate harmonically on a rigid slab, with imaginary modes and those under 50 cm⁻¹ raised to that, which understates the entropy of what is loosely bound.", "°C": [200, 300, 400], "rev-vdW-DF2_zero_point_change_on_adsorbing_eV": 0.01, "free_energy_of_adsorption_at_10_Pa_eV": {"rev-vdW-DF2": [-0.56, -0.28, 0.0], "r²SCAN+rVV10": [-1.01, -0.73, -0.45], "optB88-vdW": [-0.46, -0.18, 0.09], "RPBE": [0.33, 0.61, 0.89]}, "log10_rate_constant_per_s": {"rev-vdW-DF2": [-2.1, 1.4, 3.8], "r²SCAN+rVV10": [-6.9, -2.6, 0.4], "optB88-vdW": [-1.1, 2.2, 4.5], "RPBE": [7.4, 9.2, 10.4], "range": [14.3, 11.8, 10.0], "range_without_RPBE": [5.8, 4.8, 4.1]}}, "in_rev-vdW-DF2": {"bonded": "Al to 2 Al and 2 Ni; H to 1 Ni (×2)", "bonds_to_the_slab_Å": {"Al1–Ni(s)": [2.36, 2.39], "Al1–Al(s)": [2.9, 2.92], "H16–Ni(s)": [1.57], "H17–Ni(s)": [1.53]}, "own_bonds_Å": {"C2–C6": 1.49, "Al1–O7": 1.83, "C6–O7": 1.3, "C6–C8": 1.41, "C8–C10": 1.4, "C10–C11": 1.49, "Al1–O15": 1.83, "C10–O15": 1.3, "Al1–H16": 1.82, "Al1–H17": 1.92}, "bader_charge_e": 0.39, "bader_charges_e": {"Al1": 2.21, "C2": 0.02, "C6": 0.72, "O7": -1.3, "C8": -0.05, "C10": 0.72, "C11": 0.02, "O15": -1.3}, "work_function_eV": {"clean": 4.89, "with_it": 3.29}, "d_band_centre_of_the_bonded_atoms_when_clean_eV": -1.53, "largest_move_of_a_slab_atom_Å": 0.26, "wavenumbers_cm-1": "14 32 48 88 95 117 130 154 156 177 255 281 334 353 371 379 409 530 534 616 639 689 741 787 931 932 954 1001 1006 1012 1013 1169 1282 1341 1347 1359 1410 1413 1421 1430 1488 1516 1578 1724 2929 2937 2995 2997 3054 3055 3118", "structure_Å": "Al1 0.00 0.00 1.91; C2 -3.13 0.25 4.46; H3 -3.14 1.32 4.74; H4 -3.83 0.14 3.62; H5 -3.47 -0.36 5.30; C6 -1.77 -0.13 3.98; O7 -1.26 0.65 3.07; C8 -1.10 -1.27 4.46; H9 -1.60 -1.87 5.22; C10 0.21 -1.61 4.09; C11 0.92 -2.77 4.71; H12 1.09 -3.53 3.94; H13 0.36 -3.21 5.54; H14 1.92 -2.45 5.06; O15 0.89 -0.96 3.19; H16 1.07 1.45 1.62; H17 -1.10 -1.51 1.46; Al(s) -1.70 1.25 -0.08; Al(s) 1.76 -1.21 -0.07; Ni(s) 0.88 1.21 0.08; Ni(s) -0.81 -1.17 -0.01"}, "run_times": ["a search for a fragment's poses with the learned potential PET-MAD (81 atoms): 1,292 s on 16 vCPUs (AMD EPYC).", "relaxations with a learned potential, and not DFT (81 atoms): 29 s on one shared H100.", "rev-vdW-DF2 relaxation of a slab, 6 runs (64 to 81 atoms): 23 to 293 s each on 16 vCPUs (AMD EPYC).", "rev-vdW-DF2 single point on a slab, with a search for lower electronic states, 3 runs (64 to 81 atoms): 12 to 223 s each on 16 vCPUs (AMD EPYC).", "r²SCAN+rVV10 single point on a slab, with a search for lower electronic states, 2 runs (64 to 81 atoms): 68 to 111 s each on 16 vCPUs (AMD EPYC).", "optB88-vdW single point on a slab, with a search for lower electronic states, 2 runs (64 to 81 atoms): 25 to 55 s each on 16 vCPUs (AMD EPYC).", "RPBE single point on a slab, with a search for lower electronic states, 2 runs (64 to 81 atoms): 17 to 33 s each on 16 vCPUs (AMD EPYC).", "rev-vdW-DF2 force constants of an adsorbate by finite differences in the DFT code, 3 runs (81 atoms): 334 to 591 s each on 16 vCPUs (AMD EPYC)."]}